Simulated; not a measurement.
{"material": "amorphous Si₀.₉Al₀.₁O₁.₁₉N₀.₅₁ on GaN", "family": "amorphous insulators on GaN and silicon carbide", "design": {"channel": "GaN", "host": "Si", "guest": "Al", "share": 0.1, "nitrogen": 0.3}, "what": "one periodic stack of amorphous Si₀.₉Al₀.₁O₁.₁₉N₀.₅₁ and GaN(0001), with two interfaces", "formula": "Al5Ga120H18N147O62Si43", "method": "Quenched from the melt with the learned potential PET-MAD, and partly relaxed in r²SCAN with the channel's inner planes held. The barriers use this stack's line-up, HSE06 edges for the channel, and dielectric-dependent PBE0 edges for the vibrating glass. The channel is two mirrored halves, whose backs are capped with hydrogen and face each other across a gap.", "check_against_measurements": {"summary": "Barriers for holes were compared with 18 photoemission values from three groups, mostly of simple oxides on GaN. A change of insulator within one group's values was 0.63 eV off, against 1.03 eV for predicting no change, but among the metal oxides alone it was hardly better than predicting no change. Barriers for electrons failed the same check (1.6 eV off, no better than no change), and oxynitrides, the interface's own dipole and the other properties are unchecked.", "properties": {"barrier for holes": {"bar": "missed, with an error in a change of 0.63 eV, where 0.5 was allowed and predicting no change gives 1.03", "least_change_taken_as_resolved": "0.65 eV"}}, "failed": {"barrier for electrons": "an error in a change of 1.63 eV, against a bar of 0.50 and 1.60 for predicting no change"}}, "known_limit": "Against 12 measured cases on GaN and SiC, ten of this method's conduction edges were within about 0.8 eV, as often high as low. MgO's was about 3 eV too low, and that of an oxide of Al and Ti 1.5 eV too high. So a change in the barrier for electrons between insulators was no better than predicting none.", "caveats": ["By our own rule, a cell is partly crystallised if its cations' strongest Bragg peak is over half a perfect crystal's. Glassy ones have 0.15 to 0.4 of it, and some lie between.", "The hybrid's gaps of these glasses can miss those of real films by about 2 eV either way. Silica's is 9.9 eV against a measured 8.9 (Afanas'ev and Stesmans, 2000), and MgO's barriers on GaN are 2.3 eV for holes and 0.1 for electrons, against a measured 1.2 and 2.8 (Supardan and colleagues, 2019)."], "against_photoemission": "This very pair wasn't compared. In the check's SiO₂ on GaN, the barrier for holes is within 0.1 eV of the median of 2 series of measurements (whose values span 1.2 eV). Nitrogen moves the valence edge, and this design may miss by another amount.", "quench_ps": 13.8, "partly_crystallised": false, "strongest_bragg_peak_of_the_cations": 0.185, "barriers_ev": {"electrons": 2.674, "holes": 1.276}, "r2scan_gap_at_one_k_point_ev": 1.25, "largest_force_left_ev_angstrom": 0.094, "structure_from_learned_potential": {"lattice_angstrom": [[9.567, 5.524, 0.0], [-9.567, 5.524, 0.0], [0.0, 0.0, 46.037]], "sites_fractional": [["Ga", 0.9978, 0.4991, 0.6077], ["Ga", 0.159, 0.8319, 0.6073], ["Ga", 0.9972, 0.012, 0.6089], ["Ga", 0.1818, 0.3477, 0.6151], ["Ga", 0.3395, 0.6683, 0.6104], ["Ga", 0.3314, 0.1639, 0.6122], ["Ga", 0.4986, 0.5018, 0.6108], ["Ga", 0.6653, 0.8421, 0.6068], ["Ga", 0.4966, 0.0009, 0.6067], ["Ga", 0.6635, 0.3364, 0.6102], ["Ga", 0.8306, 0.672, 0.6058], ["Ga", 0.8307, 0.171, 0.6126], ["N", 0.1673, 0.6664, 0.5966], ["N", 0.3289, 0.9987, 0.595], ["N", 0.1715, 0.1762, 0.5976], ["N", 0.3363, 0.5037, 0.595], ["N", 0.4951, 0.8366, 0.5933], ["N", 0.4956, 0.33, 0.5962], ["N", 0.6644, 0.6726, 0.5951], ["N", 0.8346, 0.011, 0.595], ["N", 0.6651, 0.1695, 0.5965], ["N", 0.8325, 0.5027, 0.5943], ["N", 0.9952, 0.8416, 0.5937], ["N", 0.0053, 0.3346, 0.5982], ["Ga", 0.1678, 0.6665, 0.5533], ["Ga", 0.3329, 0.0007, 0.5527], ["Ga", 0.1687, 0.1696, 0.5545], ["Ga", 0.3332, 0.4997, 0.5535], ["Ga", 0.4984, 0.8329, 0.552], ["Ga", 0.4989, 0.3325, 0.5538], ["Ga", 0.6651, 0.6667, 0.5527], ["Ga", 0.8342, 0.0021, 0.5529], ["Ga", 0.6675, 0.1674, 0.5534], ["Ga", 0.833, 0.4996, 0.5524], ["Ga", 0.9992, 0.8349, 0.5521], ["Ga", 0.0019, 0.3325, 0.5545], ["N", 0.0, 0.5, 0.5391], ["N", 0.1667, 0.8333, 0.5391], ["N", 0.0, 0.0, 0.5391], ["N", 0.1667, 0.3333, 0.5391], ["N", 0.3333, 0.6667, 0.5391], ["N", 0.3333, 0.1667, 0.5391], ["N", 0.5, 0.5, 0.5391], ["N", 0.6667, 0.8333, 0.5391], ["N", 0.5, 0.0, 0.5391], ["N", 0.6667, 0.3333, 0.5391], ["N", 0.8333, 0.6667, 0.5391], ["N", 0.8333, 0.1667, 0.5391], ["Ga", 0.0, 0.5, 0.4966], ["Ga", 0.1667, 0.8333, 0.4966], ["Ga", 0.0, 0.0, 0.4966], ["Ga", 0.1667, 0.3333, 0.4966], ["Ga", 0.3333, 0.6667, 0.4966], ["Ga", 0.3333, 0.1667, 0.4966], ["Ga", 0.5, 0.5, 0.4966], ["Ga", 0.6667, 0.8333, 0.4966], ["Ga", 0.5, 0.0, 0.4966], ["Ga", 0.6667, 0.3333, 0.4966], ["Ga", 0.8333, 0.6667, 0.4966], ["Ga", 0.8333, 0.1667, 0.4966], ["N", 0.1667, 0.6667, 0.4827], ["N", 0.3333, 1.0, 0.4827], ["N", 0.1667, 0.1667, 0.4827], ["N", 0.3333, 0.5, 0.4827], ["N", 0.5, 0.8333, 0.4827], ["N", 0.5, 0.3333, 0.4827], ["N", 0.6667, 0.6667, 0.4827], ["N", 0.8333, 1.0, 0.4827], ["N", 0.6667, 0.1667, 0.4827], ["N", 0.8333, 0.5, 0.4827], ["N", 0.0, 0.8333, 0.4827], ["N", 1.0, 0.3333, 0.4827], ["Ga", 0.1667, 0.6667, 0.4402], ["Ga", 0.3333, 1.0, 0.4402], ["Ga", 0.1667, 0.1667, 0.4402], ["Ga", 0.3333, 0.5, 0.4402], ["Ga", 0.5, 0.8333, 0.4402], ["Ga", 0.5, 0.3333, 0.4402], ["Ga", 0.6667, 0.6667, 0.4402], ["Ga", 0.8333, 1.0, 0.4402], ["Ga", 0.6667, 0.1667, 0.4402], ["Ga", 0.8333, 0.5, 0.4402], ["Ga", 0.0, 0.8333, 0.4402], ["Ga", 1.0, 0.3333, 0.4402], ["N", 0.0, 0.5, 0.4263], ["N", 0.1667, 0.8333, 0.4263], ["N", 0.0, 0.0, 0.4263], ["N", 0.1667, 0.3333, 0.4263], ["N", 0.3333, 0.6667, 0.4263], ["N", 0.3333, 0.1667, 0.4263], ["N", 0.5, 0.5, 0.4263], ["N", 0.6667, 0.8333, 0.4263], ["N", 0.5, 0.0, 0.4263], ["N", 0.6667, 0.3333, 0.4263], ["N", 0.8333, 0.6667, 0.4263], ["N", 0.8333, 0.1667, 0.4263], ["Ga", 0.0, 0.5, 0.3838], ["Ga", 0.1667, 0.8333, 0.3838], ["Ga", 0.0, 0.0, 0.3838], ["Ga", 0.1667, 0.3333, 0.3838], ["Ga", 0.3333, 0.6667, 0.3838], ["Ga", 0.3333, 0.1667, 0.3838], ["Ga", 0.5, 0.5, 0.3838], ["Ga", 0.6667, 0.8333, 0.3838], ["Ga", 0.5, 0.0, 0.3838], ["Ga", 0.6667, 0.3333, 0.3838], ["Ga", 0.8333, 0.6667, 0.3838], ["Ga", 0.8333, 0.1667, 0.3838], ["N", 0.1667, 0.6667, 0.3699], ["N", 0.3333, 1.0, 0.3699], ["N", 0.1667, 0.1667, 0.3699], ["N", 0.3333, 0.5, 0.3699], ["N", 0.5, 0.8333, 0.3699], ["N", 0.5, 0.3333, 0.3699], ["N", 0.6667, 0.6667, 0.3699], ["N", 0.8333, 1.0, 0.3699], ["N", 0.6667, 0.1667, 0.3699], ["N", 0.8333, 0.5, 0.3699], ["N", 0.0, 0.8333, 0.3699], ["N", 1.0, 0.3333, 0.3699], ["H", 0.3333, 1.0, 0.3477], ["H", 0.1667, 0.1667, 0.3477], ["H", 0.3333, 0.5, 0.3477], ["H", 0.5, 0.8333, 0.3477], ["H", 0.6667, 0.6667, 0.3477], ["H", 0.6667, 0.1667, 0.3477], ["H", 0.8333, 0.5, 0.3477], ["H", 0.0, 0.8333, 0.3477], ["H", 1.0, 0.3333, 0.3477], ["Ga", 0.9984, 0.4926, 0.0011], ["Ga", 0.1678, 0.8305, 0.0057], ["Ga", 0.9966, 0.9949, 0.9963], ["Ga", 0.1686, 0.3337, 0.9989], ["Ga", 0.3365, 0.6618, 0.002], ["Ga", 0.3428, 0.1634, 0.0003], ["Ga", 0.4939, 0.4903, 0.9991], ["Ga", 0.6709, 0.8301, 0.0002], ["Ga", 0.5074, 0.9955, 0.0048], ["Ga", 0.6643, 0.3329, 0.9977], ["Ga", 0.8362, 0.6641, 0.9992], ["Ga", 0.8363, 0.1658, 0.0003], ["N", 0.1661, 0.6622, 0.013], ["N", 0.3359, 0.9936, 0.0151], ["N", 0.1677, 0.1615, 0.0107], ["N", 0.3323, 0.4956, 0.0159], ["N", 0.5033, 0.8282, 0.0161], ["N", 0.5038, 0.3329, 0.0152], ["N", 0.6667, 0.6603, 0.0124], ["N", 0.8357, 0.9984, 0.0136], ["N", 0.6699, 0.1692, 0.0135], ["N", 0.8351, 0.4978, 0.014], ["N", 0.0024, 0.834, 0.0138], ["N", 0.0017, 0.3311, 0.0152], ["Ga", 0.1664, 0.6647, 0.057], ["Ga", 0.3342, 0.0007, 0.0577], ["Ga", 0.1662, 0.1661, 0.0548], ["Ga", 0.3334, 0.4985, 0.057], ["Ga", 0.5008, 0.832, 0.0576], ["Ga", 0.5016, 0.3345, 0.0566], ["Ga", 0.6659, 0.665, 0.0555], ["Ga", 0.8339, 0.9999, 0.056], ["Ga", 0.6688, 0.1695, 0.0563], ["Ga", 0.8329, 0.4995, 0.0561], ["Ga", 0.9986, 0.8338, 0.0566], ["Ga", 0.0008, 0.3331, 0.0568], ["N", 0.0, 0.5, 0.0703], ["N", 0.1667, 0.8333, 0.0703], ["N", 0.0, 0.0, 0.0703], ["N", 0.1667, 0.3333, 0.0703], ["N", 0.3333, 0.6667, 0.0703], ["N", 0.3333, 0.1667, 0.0703], ["N", 0.5, 0.5, 0.0703], ["N", 0.6667, 0.8333, 0.0703], ["N", 0.5, 0.0, 0.0703], ["N", 0.6667, 0.3333, 0.0703], ["N", 0.8333, 0.6667, 0.0703], ["N", 0.8333, 0.1667, 0.0703], ["Ga", 0.0, 0.5, 0.1128], ["Ga", 0.1667, 0.8333, 0.1128], ["Ga", 0.0, 0.0, 0.1128], ["Ga", 0.1667, 0.3333, 0.1128], ["Ga", 0.3333, 0.6667, 0.1128], ["Ga", 0.3333, 0.1667, 0.1128], ["Ga", 0.5, 0.5, 0.1128], ["Ga", 0.6667, 0.8333, 0.1128], ["Ga", 0.5, 0.0, 0.1128], ["Ga", 0.6667, 0.3333, 0.1128], ["Ga", 0.8333, 0.6667, 0.1128], ["Ga", 0.8333, 0.1667, 0.1128], ["N", 0.1667, 0.6667, 0.1267], ["N", 0.3333, 1.0, 0.1267], ["N", 0.1667, 0.1667, 0.1267], ["N", 0.3333, 0.5, 0.1267], ["N", 0.5, 0.8333, 0.1267], ["N", 0.5, 0.3333, 0.1267], ["N", 0.6667, 0.6667, 0.1267], ["N", 0.8333, 1.0, 0.1267], ["N", 0.6667, 0.1667, 0.1267], ["N", 0.8333, 0.5, 0.1267], ["N", 0.0, 0.8333, 0.1267], ["N", 1.0, 0.3333, 0.1267], ["Ga", 0.1667, 0.6667, 0.1692], ["Ga", 0.3333, 1.0, 0.1692], ["Ga", 0.1667, 0.1667, 0.1692], ["Ga", 0.3333, 0.5, 0.1692], ["Ga", 0.5, 0.8333, 0.1692], ["Ga", 0.5, 0.3333, 0.1692], ["Ga", 0.6667, 0.6667, 0.1692], ["Ga", 0.8333, 1.0, 0.1692], ["Ga", 0.6667, 0.1667, 0.1692], ["Ga", 0.8333, 0.5, 0.1692], ["Ga", 0.0, 0.8333, 0.1692], ["Ga", 1.0, 0.3333, 0.1692], ["N", 0.0, 0.5, 0.1831], ["N", 0.1667, 0.8333, 0.1831], ["N", 0.0, 0.0, 0.1831], ["N", 0.1667, 0.3333, 0.1831], ["N", 0.3333, 0.6667, 0.1831], ["N", 0.3333, 0.1667, 0.1831], ["N", 0.5, 0.5, 0.1831], ["N", 0.6667, 0.8333, 0.1831], ["N", 0.5, 0.0, 0.1831], ["N", 0.6667, 0.3333, 0.1831], ["N", 0.8333, 0.6667, 0.1831], ["N", 0.8333, 0.1667, 0.1831], ["Ga", 0.0, 0.5, 0.2257], ["Ga", 0.1667, 0.8333, 0.2257], ["Ga", 0.0, 0.0, 0.2257], ["Ga", 0.1667, 0.3333, 0.2257], ["Ga", 0.3333, 0.6667, 0.2257], ["Ga", 0.3333, 0.1667, 0.2257], ["Ga", 0.5, 0.5, 0.2257], ["Ga", 0.6667, 0.8333, 0.2257], ["Ga", 0.5, 0.0, 0.2257], ["Ga", 0.6667, 0.3333, 0.2257], ["Ga", 0.8333, 0.6667, 0.2257], ["Ga", 0.8333, 0.1667, 0.2257], ["N", 0.1667, 0.6667, 0.2396], ["N", 0.3333, 1.0, 0.2396], ["N", 0.1667, 0.1667, 0.2396], ["N", 0.3333, 0.5, 0.2396], ["N", 0.5, 0.8333, 0.2396], ["N", 0.5, 0.3333, 0.2396], ["N", 0.6667, 0.6667, 0.2396], ["N", 0.8333, 1.0, 0.2396], ["N", 0.6667, 0.1667, 0.2396], ["N", 0.8333, 0.5, 0.2396], ["N", 0.0, 0.8333, 0.2396], ["N", 1.0, 0.3333, 0.2396], ["H", 0.3333, 1.0, 0.2617], ["H", 0.1667, 0.1667, 0.2617], ["H", 0.3333, 0.5, 0.2617], ["H", 0.5, 0.8333, 0.2617], ["H", 0.6667, 0.6667, 0.2617], ["H", 0.6667, 0.1667, 0.2617], ["H", 0.8333, 0.5, 0.2617], ["H", 0.0, 0.8333, 0.2617], ["H", 1.0, 0.3333, 0.2617], ["O", 0.4323, 0.6982, 0.8667], ["O", 0.3863, 0.0368, 0.7624], ["O", 0.2089, 0.1689, 0.9397], ["O", 0.8733, 0.1939, 0.9616], ["Si", 0.8406, 0.5289, 0.7132], ["Si", 0.4445, 0.0489, 0.9455], ["Si", 0.3595, 0.6864, 0.8968], ["Si", 0.3775, 0.024, 0.6732], ["O", 0.1041, 0.4847, 0.8543], ["N", 0.5153, 0.5039, 0.651], ["N", 0.8227, 0.3681, 0.7029], ["Si", 0.8462, 0.6195, 0.8868], ["Si", 0.6889, 0.9561, 0.7101], ["O", 0.8038, 0.9547, 0.6891], ["O", 0.9925, 0.3137, 0.8042], ["O", 0.9622, 0.5071, 0.6502], ["Si", 0.5526, 0.6368, 0.7753], ["Si", 0.7997, 0.922, 0.7667], ["N", 0.4376, 0.3177, 0.9087], ["N", 0.1575, 0.3891, 0.9598], ["O", 0.2995, 0.9011, 0.9435], ["N", 0.2087, 0.6974, 0.8946], ["N", 0.1434, 0.5375, 0.7504], ["N", 0.9567, 0.6358, 0.8579], ["O", 0.714, 0.5112, 0.8256], ["Si", 0.8316, 0.2064, 0.7943], ["O", 0.543, 0.8684, 0.6939], ["N", 0.9804, 0.0462, 0.8941], ["N", 0.5593, 0.2582, 0.8568], ["O", 0.2443, 0.5639, 0.8061], ["Al", 0.1413, 0.053, 0.9109], ["O", 0.4551, 0.4366, 0.8579], ["O", 0.4752, 0.5131, 0.8004], ["N", 0.7358, 0.8805, 0.854], ["O", 0.2219, 0.3351, 0.8283], ["O", 0.2603, 0.1258, 0.7368], ["O", 0.1401, 0.8321, 0.7418], ["N", 0.2965, 0.0877, 0.6521], ["N", 0.6779, 0.3591, 0.6514], ["Si", 0.8459, 0.508, 0.9463], ["N", 0.0922, 0.811, 0.6463], ["O", 0.1825, 0.9842, 0.7987], ["Si", 0.9668, 0.028, 0.685], ["O", 0.4505, 0.3518, 0.7249], ["N", 0.9855, 0.6607, 0.6961], ["O", 0.6997, 0.8829, 0.7392], ["O", 0.7176, 0.2128, 0.8152], ["Si", 0.1272, 0.9717, 0.6592], ["N", 0.8368, 0.7653, 0.9021], ["O", 0.989, 0.2993, 0.9115], ["N", 0.875, 0.6647, 0.959], ["O", 0.3501, 0.5298, 0.9105], ["O", 0.8366, 0.2256, 0.6516], ["Si", 0.3709, 0.5412, 0.6704], ["O", 0.6531, 0.8323, 0.9606], ["O", 0.579, 0.0233, 0.8576], ["O", 0.6861, 0.5222, 0.8796], ["Si", 0.3233, 0.5036, 0.9491], ["O", 0.2616, 0.8834, 0.6905], ["N", 0.9764, 0.9588, 0.7606], ["N", 0.406, 0.6256, 0.7576], ["O", 0.8385, 0.2872, 0.7618], ["O", 0.7041, 0.3821, 0.9589], ["Si", 0.7369, 0.2521, 0.731], ["O", 0.4576, 0.1291, 0.6997], ["Si", 0.3303, 0.361, 0.8015], ["O", 0.6634, 0.9184, 0.642], ["Si", 0.5811, 0.1409, 0.8368], ["Si", 0.0855, 0.3547, 0.8338], ["Al", 0.5523, 0.8566, 0.851], ["O", 0.943, 0.5145, 0.8031], ["Al", 0.4576, 0.1773, 0.8904], ["O", 0.4781, 0.8136, 0.8161], ["O", 0.9384, 0.9321, 0.9585], ["O", 0.5275, 0.976, 0.9637], ["Si", 0.2923, 0.8667, 0.755], ["Si", 0.347, 0.0854, 0.7943], ["N", 0.4023, 0.6882, 0.6493], ["Si", 0.095, 0.0519, 0.7315], ["Si", 0.996, 0.3299, 0.9463], ["N", 0.3696, 0.6665, 0.9617], ["O", 0.034, 0.138, 0.7128], ["O", 0.5243, 0.1088, 0.9156], ["O", 0.7126, 0.1051, 0.7196], ["Si", 0.3695, 0.3952, 0.8886], ["O", 0.2703, 0.5728, 0.6971], ["O", 0.8818, 0.5386, 0.912], ["N", 0.7044, 0.7827, 0.7909], ["Si", 0.3005, 0.6362, 0.7291], ["Si", 0.6018, 0.4273, 0.8522], ["O", 0.8667, 0.5399, 0.7472], ["O", 0.597, 0.2496, 0.7428], ["Si", 0.2479, 0.5106, 0.7729], ["Al", 0.222, 0.8598, 0.9096], ["Si", 0.8153, 0.3465, 0.6652], ["O", 0.4825, 0.8158, 0.9157], ["N", 0.4271, 0.1733, 0.9637], ["Si", 0.7864, 0.9104, 0.8181], ["O", 0.0757, 0.8711, 0.9222], ["Si", 0.017, 0.9047, 0.794], ["Si", 0.3792, 0.2757, 0.9436], ["O", 0.9449, 0.7405, 0.8013], ["O", 0.9526, 0.9564, 0.8201], ["Si", 0.8462, 0.8979, 0.8815], ["N", 0.0651, 0.9448, 0.6984], ["O", 0.2223, 0.7473, 0.8383], ["N", 0.4192, 0.4304, 0.961], ["N", 0.0149, 0.0285, 0.6504], ["Si", 0.0307, 0.2179, 0.8874], ["O", 0.979, 0.2264, 0.8553], ["O", 0.2364, 0.4057, 0.6534], ["O", 0.9697, 0.4677, 0.9572], ["O", 0.4813, 0.5756, 0.6997], ["Si", 0.655, 0.4973, 0.6626], ["Si", 0.5178, 0.85, 0.6592], ["Si", 0.1166, 0.635, 0.8618], ["O", 0.2654, 0.7939, 0.7856], ["Si", 0.5602, 0.5156, 0.7188], ["Si", 0.9699, 0.6579, 0.6595], ["O", 0.816, 0.6387, 0.6482], ["Si", 0.8864, 0.5993, 0.8211], ["O", 0.2735, 0.0289, 0.8915], ["O", 0.2017, 0.2915, 0.8859], ["Si", 0.1115, 0.8193, 0.7071], ["Si", 0.4369, 0.2009, 0.7289], ["Si", 0.9209, 0.8071, 0.9378], ["N", 0.7982, 0.039, 0.7923], ["O", 0.6241, 0.5921, 0.7496], ["Al", 0.9731, 0.4933, 0.7664], ["O", 0.4401, 0.0596, 0.8168], ["O", 0.2341, 0.3566, 0.7743], ["O", 0.4667, 0.973, 0.6518], ["O", 0.3554, 0.8058, 0.7321], ["N", 0.6977, 0.5302, 0.6991], ["Si", 0.5093, 0.8196, 0.9503], ["O", 0.378, 0.2445, 0.797], ["Si", 0.3124, 0.7328, 0.8123]]}, "structure_after_r2scan": {"lattice_angstrom": [[9.567, 5.524, 0.0], [-9.567, 5.524, 0.0], [0.0, 0.0, 46.037]], "sites_fractional": [["Ga", 0.9961, 0.4985, 0.6079], ["Ga", 0.1577, 0.8314, 0.6074], ["Ga", 0.9958, 0.0117, 0.6092], ["Ga", 0.1802, 0.3472, 0.6147], ["Ga", 0.3382, 0.6677, 0.6105], ["Ga", 0.3288, 0.1629, 0.612], ["Ga", 0.4964, 0.5001, 0.6108], ["Ga", 0.6638, 0.8408, 0.6068], ["Ga", 0.4949, 0.0001, 0.6068], ["Ga", 0.662, 0.3359, 0.6101], ["Ga", 0.8293, 0.6714, 0.6057], ["Ga", 0.829, 0.1709, 0.6124], ["N", 0.1655, 0.6657, 0.5966], ["N", 0.3275, 0.9977, 0.595], ["N", 0.1696, 0.1755, 0.5973], ["N", 0.3355, 0.5039, 0.5949], ["N", 0.4942, 0.8362, 0.5933], ["N", 0.4939, 0.3292, 0.5961], ["N", 0.6631, 0.6716, 0.5951], ["N", 0.8329, 0.0104, 0.5951], ["N", 0.6633, 0.1688, 0.5964], ["N", 0.8316, 0.5025, 0.5943], ["N", 0.9939, 0.8415, 0.5939], ["N", 0.0035, 0.3345, 0.598], ["Ga", 0.1675, 0.6664, 0.5535], ["Ga", 0.3328, 0.0005, 0.5528], ["Ga", 0.1684, 0.1695, 0.5544], ["Ga", 0.3332, 0.4998, 0.5535], ["Ga", 0.4983, 0.833, 0.5521], ["Ga", 0.4986, 0.3323, 0.5538], ["Ga", 0.665, 0.6666, 0.5528], ["Ga", 0.8342, 0.0022, 0.553], ["Ga", 0.6671, 0.1673, 0.5535], ["Ga", 0.8329, 0.4996, 0.5524], ["Ga", 0.9991, 0.835, 0.5522], ["Ga", 0.0017, 0.3326, 0.5545], ["N", 0.0, 0.5, 0.5391], ["N", 0.1667, 0.8333, 0.5391], ["N", 0.0, 0.0, 0.5391], ["N", 0.1667, 0.3333, 0.5391], ["N", 0.3333, 0.6667, 0.5391], ["N", 0.3333, 0.1667, 0.5391], ["N", 0.5, 0.5, 0.5391], ["N", 0.6667, 0.8333, 0.5391], ["N", 0.5, 0.0, 0.5391], ["N", 0.6667, 0.3333, 0.5391], ["N", 0.8333, 0.6667, 0.5391], ["N", 0.8333, 0.1667, 0.5391], ["Ga", 0.0, 0.5, 0.4966], ["Ga", 0.1667, 0.8333, 0.4966], ["Ga", 0.0, 0.0, 0.4966], ["Ga", 0.1667, 0.3333, 0.4966], ["Ga", 0.3333, 0.6667, 0.4966], ["Ga", 0.3333, 0.1667, 0.4966], ["Ga", 0.5, 0.5, 0.4966], ["Ga", 0.6667, 0.8333, 0.4966], ["Ga", 0.5, 0.0, 0.4966], ["Ga", 0.6667, 0.3333, 0.4966], ["Ga", 0.8333, 0.6667, 0.4966], ["Ga", 0.8333, 0.1667, 0.4966], ["N", 0.1667, 0.6667, 0.4827], ["N", 0.3333, 1.0, 0.4827], ["N", 0.1667, 0.1667, 0.4827], ["N", 0.3333, 0.5, 0.4827], ["N", 0.5, 0.8333, 0.4827], ["N", 0.5, 0.3333, 0.4827], ["N", 0.6667, 0.6667, 0.4827], ["N", 0.8333, 1.0, 0.4827], ["N", 0.6667, 0.1667, 0.4827], ["N", 0.8333, 0.5, 0.4827], ["N", 0.0, 0.8333, 0.4827], ["N", 1.0, 0.3333, 0.4827], ["Ga", 0.1667, 0.6667, 0.4402], ["Ga", 0.3333, 1.0, 0.4402], ["Ga", 0.1667, 0.1667, 0.4402], ["Ga", 0.3333, 0.5, 0.4402], ["Ga", 0.5, 0.8333, 0.4402], ["Ga", 0.5, 0.3333, 0.4402], ["Ga", 0.6667, 0.6667, 0.4402], ["Ga", 0.8333, 1.0, 0.4402], ["Ga", 0.6667, 0.1667, 0.4402], ["Ga", 0.8333, 0.5, 0.4402], ["Ga", 0.0, 0.8333, 0.4402], ["Ga", 1.0, 0.3333, 0.4402], ["N", 0.0, 0.5, 0.4263], ["N", 0.1667, 0.8333, 0.4263], ["N", 0.0, 0.0, 0.4263], ["N", 0.1667, 0.3333, 0.4263], ["N", 0.3333, 0.6667, 0.4263], ["N", 0.3333, 0.1667, 0.4263], ["N", 0.5, 0.5, 0.4263], ["N", 0.6667, 0.8333, 0.4263], ["N", 0.5, 0.0, 0.4263], ["N", 0.6667, 0.3333, 0.4263], ["N", 0.8333, 0.6667, 0.4263], ["N", 0.8333, 0.1667, 0.4263], ["Ga", 0.0, 0.5, 0.3838], ["Ga", 0.1667, 0.8333, 0.3838], ["Ga", 0.0, 0.0, 0.3838], ["Ga", 0.1667, 0.3333, 0.3838], ["Ga", 0.3333, 0.6667, 0.3838], ["Ga", 0.3333, 0.1667, 0.3838], ["Ga", 0.5, 0.5, 0.3838], ["Ga", 0.6667, 0.8333, 0.3838], ["Ga", 0.5, 0.0, 0.3838], ["Ga", 0.6667, 0.3333, 0.3838], ["Ga", 0.8333, 0.6667, 0.3838], ["Ga", 0.8333, 0.1667, 0.3838], ["N", 0.1667, 0.6667, 0.3699], ["N", 0.3333, 1.0, 0.3699], ["N", 0.1667, 0.1667, 0.3699], ["N", 0.3333, 0.5, 0.3699], ["N", 0.5, 0.8333, 0.3699], ["N", 0.5, 0.3333, 0.3699], ["N", 0.6667, 0.6667, 0.3699], ["N", 0.8333, 1.0, 0.3699], ["N", 0.6667, 0.1667, 0.3699], ["N", 0.8333, 0.5, 0.3699], ["N", 0.0, 0.8333, 0.3699], ["N", 1.0, 0.3333, 0.3699], ["H", 0.3333, 1.0, 0.3477], ["H", 0.1667, 0.1667, 0.3477], ["H", 0.3333, 0.5, 0.3477], ["H", 0.5, 0.8333, 0.3477], ["H", 0.6667, 0.6667, 0.3477], ["H", 0.6667, 0.1667, 0.3477], ["H", 0.8333, 0.5, 0.3477], ["H", 0.0, 0.8333, 0.3477], ["H", 1.0, 0.3333, 0.3477], ["Ga", 0.9985, 0.4917, 0.001], ["Ga", 0.1683, 0.83, 0.0047], ["Ga", 0.997, 0.9936, 0.9962], ["Ga", 0.1688, 0.333, 0.9988], ["Ga", 0.3373, 0.6609, 0.0017], ["Ga", 0.3436, 0.1625, 0.0001], ["Ga", 0.4941, 0.4886, 0.999], ["Ga", 0.6718, 0.8294, 0.0], ["Ga", 0.5079, 0.9945, 0.0046], ["Ga", 0.664, 0.3312, 0.9972], ["Ga", 0.8371, 0.6634, 0.999], ["Ga", 0.837, 0.1651, 1.0], ["N", 0.1667, 0.6616, 0.0129], ["N", 0.3366, 0.9925, 0.0149], ["N", 0.1685, 0.1608, 0.0106], ["N", 0.333, 0.4946, 0.0157], ["N", 0.504, 0.8275, 0.0159], ["N", 0.5045, 0.332, 0.0152], ["N", 0.6672, 0.6595, 0.0123], ["N", 0.8364, 0.9979, 0.0134], ["N", 0.6707, 0.1683, 0.0133], ["N", 0.8354, 0.4967, 0.0139], ["N", 0.0031, 0.8332, 0.0138], ["N", 0.0023, 0.3306, 0.0151], ["Ga", 0.1664, 0.6648, 0.0568], ["Ga", 0.3341, 0.0004, 0.0575], ["Ga", 0.1662, 0.1659, 0.0547], ["Ga", 0.3333, 0.4984, 0.0569], ["Ga", 0.5009, 0.8319, 0.0575], ["Ga", 0.5017, 0.3345, 0.0565], ["Ga", 0.6659, 0.6648, 0.0554], ["Ga", 0.8339, 0.9999, 0.0558], ["Ga", 0.6689, 0.1695, 0.0561], ["Ga", 0.8329, 0.4993, 0.0559], ["Ga", 0.9989, 0.8338, 0.0565], ["Ga", 0.0008, 0.333, 0.0567], ["N", 0.0, 0.5, 0.0703], ["N", 0.1667, 0.8333, 0.0703], ["N", 0.0, 0.0, 0.0703], ["N", 0.1667, 0.3333, 0.0703], ["N", 0.3333, 0.6667, 0.0703], ["N", 0.3333, 0.1667, 0.0703], ["N", 0.5, 0.5, 0.0703], ["N", 0.6667, 0.8333, 0.0703], ["N", 0.5, 0.0, 0.0703], ["N", 0.6667, 0.3333, 0.0703], ["N", 0.8333, 0.6667, 0.0703], ["N", 0.8333, 0.1667, 0.0703], ["Ga", 0.0, 0.5, 0.1128], ["Ga", 0.1667, 0.8333, 0.1128], ["Ga", 0.0, 0.0, 0.1128], ["Ga", 0.1667, 0.3333, 0.1128], ["Ga", 0.3333, 0.6667, 0.1128], ["Ga", 0.3333, 0.1667, 0.1128], ["Ga", 0.5, 0.5, 0.1128], ["Ga", 0.6667, 0.8333, 0.1128], ["Ga", 0.5, 0.0, 0.1128], ["Ga", 0.6667, 0.3333, 0.1128], ["Ga", 0.8333, 0.6667, 0.1128], ["Ga", 0.8333, 0.1667, 0.1128], ["N", 0.1667, 0.6667, 0.1267], ["N", 0.3333, 1.0, 0.1267], ["N", 0.1667, 0.1667, 0.1267], ["N", 0.3333, 0.5, 0.1267], ["N", 0.5, 0.8333, 0.1267], ["N", 0.5, 0.3333, 0.1267], ["N", 0.6667, 0.6667, 0.1267], ["N", 0.8333, 1.0, 0.1267], ["N", 0.6667, 0.1667, 0.1267], ["N", 0.8333, 0.5, 0.1267], ["N", 0.0, 0.8333, 0.1267], ["N", 1.0, 0.3333, 0.1267], ["Ga", 0.1667, 0.6667, 0.1692], ["Ga", 0.3333, 1.0, 0.1692], ["Ga", 0.1667, 0.1667, 0.1692], ["Ga", 0.3333, 0.5, 0.1692], ["Ga", 0.5, 0.8333, 0.1692], ["Ga", 0.5, 0.3333, 0.1692], ["Ga", 0.6667, 0.6667, 0.1692], ["Ga", 0.8333, 1.0, 0.1692], ["Ga", 0.6667, 0.1667, 0.1692], ["Ga", 0.8333, 0.5, 0.1692], ["Ga", 0.0, 0.8333, 0.1692], ["Ga", 1.0, 0.3333, 0.1692], ["N", 0.0, 0.5, 0.1831], ["N", 0.1667, 0.8333, 0.1831], ["N", 0.0, 0.0, 0.1831], ["N", 0.1667, 0.3333, 0.1831], ["N", 0.3333, 0.6667, 0.1831], ["N", 0.3333, 0.1667, 0.1831], ["N", 0.5, 0.5, 0.1831], ["N", 0.6667, 0.8333, 0.1831], ["N", 0.5, 0.0, 0.1831], ["N", 0.6667, 0.3333, 0.1831], ["N", 0.8333, 0.6667, 0.1831], ["N", 0.8333, 0.1667, 0.1831], ["Ga", 0.0, 0.5, 0.2257], ["Ga", 0.1667, 0.8333, 0.2257], ["Ga", 0.0, 0.0, 0.2257], ["Ga", 0.1667, 0.3333, 0.2257], ["Ga", 0.3333, 0.6667, 0.2257], ["Ga", 0.3333, 0.1667, 0.2257], ["Ga", 0.5, 0.5, 0.2257], ["Ga", 0.6667, 0.8333, 0.2257], ["Ga", 0.5, 0.0, 0.2257], ["Ga", 0.6667, 0.3333, 0.2257], ["Ga", 0.8333, 0.6667, 0.2257], ["Ga", 0.8333, 0.1667, 0.2257], ["N", 0.1667, 0.6667, 0.2396], ["N", 0.3333, 1.0, 0.2396], ["N", 0.1667, 0.1667, 0.2396], ["N", 0.3333, 0.5, 0.2396], ["N", 0.5, 0.8333, 0.2396], ["N", 0.5, 0.3333, 0.2396], ["N", 0.6667, 0.6667, 0.2396], ["N", 0.8333, 1.0, 0.2396], ["N", 0.6667, 0.1667, 0.2396], ["N", 0.8333, 0.5, 0.2396], ["N", 0.0, 0.8333, 0.2396], ["N", 1.0, 0.3333, 0.2396], ["H", 0.3333, 1.0, 0.2617], ["H", 0.1667, 0.1667, 0.2617], ["H", 0.3333, 0.5, 0.2617], ["H", 0.5, 0.8333, 0.2617], ["H", 0.6667, 0.6667, 0.2617], ["H", 0.6667, 0.1667, 0.2617], ["H", 0.8333, 0.5, 0.2617], ["H", 0.0, 0.8333, 0.2617], ["H", 1.0, 0.3333, 0.2617], ["O", 0.4302, 0.6913, 0.867], ["O", 0.383, 0.0221, 0.7634], ["O", 0.2122, 0.1637, 0.9399], ["O", 0.8741, 0.1934, 0.9613], ["Si", 0.8381, 0.528, 0.7135], ["Si", 0.4449, 0.0469, 0.9456], ["Si", 0.3586, 0.6835, 0.8969], ["Si", 0.3762, 0.0253, 0.6727], ["O", 0.1033, 0.4816, 0.8549], ["N", 0.5117, 0.5021, 0.651], ["N", 0.8155, 0.3639, 0.7032], ["Si", 0.8474, 0.6182, 0.8868], ["Si", 0.6867, 0.9624, 0.7105], ["O", 0.8088, 0.9858, 0.6885], ["O", 0.9911, 0.3105, 0.8037], ["O", 0.9576, 0.505, 0.6505], ["Si", 0.5483, 0.6306, 0.7751], ["Si", 0.7996, 0.9185, 0.766], ["N", 0.4385, 0.3151, 0.9086], ["N", 0.1589, 0.3859, 0.9595], ["O", 0.2974, 0.9008, 0.9442], ["N", 0.2089, 0.6958, 0.8949], ["N", 0.1358, 0.523, 0.7505], ["N", 0.9574, 0.6349, 0.858], ["O", 0.7142, 0.5087, 0.826], ["Si", 0.8292, 0.202, 0.7944], ["O", 0.5421, 0.8724, 0.694], ["N", 0.98, 0.0445, 0.8936], ["N", 0.5587, 0.2539, 0.8568], ["O", 0.2371, 0.5513, 0.8066], ["Al", 0.1422, 0.0527, 0.9103], ["O", 0.4569, 0.4347, 0.858], ["O", 0.4731, 0.5052, 0.7999], ["N", 0.7331, 0.8763, 0.8535], ["O", 0.2212, 0.3294, 0.8285], ["O", 0.2647, 0.1254, 0.7366], ["O", 0.1365, 0.8285, 0.742], ["N", 0.293, 0.0858, 0.6516], ["N", 0.6749, 0.3586, 0.6513], ["Si", 0.8508, 0.5088, 0.9462], ["N", 0.0892, 0.8097, 0.6464], ["O", 0.1811, 0.9772, 0.7991], ["Si", 0.9689, 0.0355, 0.6854], ["O", 0.4409, 0.3579, 0.7202], ["N", 0.9833, 0.6599, 0.6962], ["O", 0.7074, 0.8823, 0.7373], ["O", 0.717, 0.2066, 0.8162], ["Si", 0.1242, 0.9702, 0.6597], ["N", 0.8364, 0.7635, 0.9019], ["O", 0.9917, 0.2996, 0.9112], ["N", 0.8794, 0.6651, 0.959], ["O", 0.3502, 0.5266, 0.9107], ["O", 0.8319, 0.225, 0.6512], ["Si", 0.3687, 0.5409, 0.6703], ["O", 0.6539, 0.8301, 0.9604], ["O", 0.5733, 0.0147, 0.8579], ["O", 0.6876, 0.5172, 0.8801], ["Si", 0.3244, 0.5011, 0.9489], ["O", 0.2599, 0.8875, 0.6906], ["N", 0.9782, 0.9574, 0.7605], ["N", 0.3986, 0.6147, 0.7578], ["O", 0.8291, 0.2853, 0.7626], ["O", 0.7089, 0.382, 0.9586], ["Si", 0.7265, 0.2527, 0.7321], ["O", 0.4601, 0.1357, 0.6982], ["Si", 0.3288, 0.3526, 0.8016], ["O", 0.6591, 0.9103, 0.6424], ["Si", 0.5787, 0.1344, 0.8372], ["Si", 0.0873, 0.3552, 0.8332], ["Al", 0.5477, 0.849, 0.8506], ["O", 0.9432, 0.512, 0.8035], ["Al", 0.4564, 0.1736, 0.8902], ["O", 0.4726, 0.8024, 0.8158], ["O", 0.9398, 0.9315, 0.9584], ["O", 0.5274, 0.9728, 0.9634], ["Si", 0.2866, 0.8561, 0.7553], ["Si", 0.346, 0.0767, 0.7942], ["N", 0.3947, 0.6876, 0.6497], ["Si", 0.0973, 0.0514, 0.7319], ["Si", 0.9979, 0.3286, 0.946], ["N", 0.3707, 0.6643, 0.9615], ["O", 0.0429, 0.1434, 0.7134], ["O", 0.522, 0.1041, 0.9155], ["O", 0.6919, 0.0993, 0.7231], ["Si", 0.3704, 0.3924, 0.8885], ["O", 0.2647, 0.5571, 0.6976], ["O", 0.886, 0.5393, 0.912], ["N", 0.7008, 0.779, 0.79], ["Si", 0.2916, 0.6229, 0.7295], ["Si", 0.6031, 0.4237, 0.8525], ["O", 0.8642, 0.5366, 0.7474], ["O", 0.5865, 0.2564, 0.7428], ["Si", 0.2407, 0.4979, 0.7731], ["Al", 0.2224, 0.8586, 0.9098], ["Si", 0.8106, 0.3443, 0.6655], ["O", 0.4834, 0.8134, 0.9155], ["N", 0.4333, 0.1747, 0.9639], ["Si", 0.7841, 0.9066, 0.8175], ["O", 0.0755, 0.8704, 0.9216], ["Si", 0.0164, 0.9012, 0.7941], ["Si", 0.3816, 0.2737, 0.9435], ["O", 0.9413, 0.7364, 0.8011], ["O", 0.9499, 0.952, 0.8199], ["Si", 0.8443, 0.8957, 0.8811], ["N", 0.0612, 0.9434, 0.6988], ["O", 0.2222, 0.7424, 0.8385], ["N", 0.4214, 0.429, 0.9607], ["N", 0.0135, 0.029, 0.6508], ["Si", 0.0314, 0.2168, 0.8869], ["O", 0.9804, 0.2257, 0.8548], ["O", 0.236, 0.4043, 0.6527], ["O", 0.9735, 0.4673, 0.9571], ["O", 0.4921, 0.5948, 0.6982], ["Si", 0.6524, 0.4969, 0.6625], ["Si", 0.5144, 0.8485, 0.6596], ["Si", 0.116, 0.6323, 0.8621], ["O", 0.2544, 0.776, 0.7853], ["Si", 0.5593, 0.5229, 0.7174], ["Si", 0.967, 0.6568, 0.6597], ["O", 0.8133, 0.6376, 0.648], ["Si", 0.8865, 0.5971, 0.8213], ["O", 0.2735, 0.0265, 0.8912], ["O", 0.2027, 0.2873, 0.8861], ["Si", 0.1094, 0.8183, 0.7074], ["Si", 0.4351, 0.2122, 0.7261], ["Si", 0.9218, 0.8066, 0.9376], ["N", 0.7962, 0.035, 0.7915], ["O", 0.6201, 0.5886, 0.749], ["Al", 0.9686, 0.4876, 0.7669], ["O", 0.4388, 0.0532, 0.8171], ["O", 0.2309, 0.3457, 0.7744], ["O", 0.4649, 0.9725, 0.6515], ["O", 0.3428, 0.7914, 0.7315], ["N", 0.6972, 0.5318, 0.6988], ["Si", 0.5104, 0.8175, 0.9501], ["O", 0.3758, 0.2361, 0.797], ["Si", 0.3068, 0.7221, 0.8122]]}, "definitions": "The barrier for holes is the channel's valence edge less the insulator's, and that for electrons is the insulator's conduction edge less the channel's. By our own rule, the glass's valence edge passes over one filled level for every 20 anions, which in oxides usually puts it 0.2 to 0.7 eV under the highest, and with nitrogen can put it further. Its conduction edge passes over up to as many empty levels that are spread over fewer than ten atoms.", "run_times": ["r²SCAN and HSE06 on the channel's crystal (4 atoms): 11 s on 16 vCPUs (Intel Xeon).", "melt, quench and vibrations of the glass with PET-MAD, 6 runs (121 atoms): 1,968 to 2,342 s each on 4 vCPUs (AMD EPYC).", "r²SCAN relaxation of the glass in the DFT code, 6 runs (121 atoms): 79 to 375 s each on 16 vCPUs (AMD EPYC, Intel Xeon).", "levels of the glass in the DFT code, once with HSE06 and twice with dielectric-dependent PBE0, 6 runs (121 atoms): 205 to 461 s each on 16 vCPUs (AMD EPYC, Intel Xeon).", "melt and quench of the insulator on the channel with PET-MAD, 10 runs (305 atoms): 994 to 2,190 s each on 16 vCPUs (AMD EPYC, Intel Xeon).", "r²SCAN relaxation of the stack in the DFT code, 10 runs (395 atoms): 376 to 1,124 s each on 16 vCPUs (AMD EPYC, Intel Xeon)."]}